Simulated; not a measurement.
{"title": "an adsorbed Ru atom taking F from the terrace, and leaving as RuF, on Ru(10-10) with 1 F on the cell's terrace", "sort": "a metal adatom's uptake of a ligand, and its desorption", "process": "chemical etching, by neutral molecules or atoms in a vacuum, with no ions, light or solvent", "equation": "*Ru + *F → RuF(g)", "notation": "A star marks an atom or group that is bound to the metal, and (g) one molecule in the gas. The adatom is written with every ligand that touches it, whether or not that also touches the terrace.", "surface": "Ru(10-10), with one Ru adatom as *Ru, and 1 further F on the terrace in each cell (1.1 per nm²). A learned potential relaxed 132 arrangements, and DFT 1 of the lowest that have just those ligands on the adatom, a further F near it and a whole terrace. The lowest that kept those ligands and the terrace in DFT is used, and another form may be lower.", "series": [{"series": "A metal's adatom takes a ligand from the terrace and desorbs (the element that it takes: F; the atoms of that element that it already has: 0; its other ligands, which are O atoms: 0; the atoms of that element on the cell's terrace: 1)", "what_changes": "the metal and its face", "here": "Ru on Ru(10-10)"}, {"series": "A metal's adatom takes a ligand from the terrace and desorbs (the metal and its face: Ru on Ru(10-10); the atoms of that element that it already has: 0; its other ligands, which are O atoms: 0; the atoms of that element on the cell's terrace: 1)", "what_changes": "the element that it takes", "here": "F"}, {"series": "A metal's adatom takes a ligand from the terrace and desorbs (the metal and its face: Ru on Ru(10-10); the element that it takes: F; its other ligands, which are O atoms: 0; the atoms of that element on the cell's terrace: 1)", "what_changes": "the atoms of that element that it already has", "here": 0}, {"series": "A metal's adatom takes a ligand from the terrace and desorbs (the metal and its face: Ru on Ru(10-10); the element that it takes: F; the atoms of that element that it already has: 0; the atoms of that element on the cell's terrace: 1)", "what_changes": "its other ligands, which are O atoms", "here": 0}], "method": {"slab": "The slab was cut from the bulk crystal, with 8 atomic layers. The lowest 4 are held at the bulk's places. For this record DFT relaxed all but the 32 held atoms of the slab's 66 (Ru₆₅F), in a periodic cell of 10.79 by 10.07 Å at 122° (0.92 nm²) that is 22.5 Å high.", "dft": "Plane-wave PAW DFT, with a cutoff of 570 eV (around which the plane waves fade out), a 3×3 mesh of k-points centred on Γ, Gaussian smearing of 0.2 eV and a dipole correction. Each gas is one molecule in a box, at the same cutoff. Structures were converged on r²SCAN+rVV10's own forces, to 0.03 eV/Å unless a doubt says otherwise, by our optimiser, in which a learned potential only chooses the next point. Each energy is then a single point with a search for lower electronic states, magnetic ones included.", "search": "Paths were searched with the potential PET-MAD (PET-MAD-S 1.6, learned from r²SCAN without spin), with D3(BJ) added. From 2 choices of reacting atoms it relaxed 98 poses with the bonds half made, tried to climb from 6 of them to saddles, and drove the bonds from 10 other starts, and found 10 paths, repeats included. The choices were of these sorts: with F pulled along the terrace; with F pulled off the terrace. 3 of the lowest paths were then tried in DFT. The record gives the lowest, preferring those without side reactions. Each saddle has a negative curvature in DFT, and was followed down on both sides. A lower path, or another reaction altogether, may exist. Beside those counts, a second search from 26 new starts, with another learned potential, offered DFT one further path. Lastly, a learned potential tried 31 hops, turns and uptakes, in search of a lower route, with any minima that the terrace's symmetry or an exchange of like atoms relates taken as one. That gave none.", "zero_point_terms": "They are harmonic, from the vibrations of 8 atoms at and around the reacting bonds, with all the others held.", "warnings": "The optimiser's points go through the program's interface for dynamics, which can warn of a trajectory's energy whenever the search jumps to an unrelated structure. A real change of electronic state at a given structure shows against its single point, and is then listed as a doubt."}, "known_errors": ["This sort of step hasn't been checked against measurements. In a related check of 14 measured bonds of H, O, Cl and I atoms to metals, r²SCAN+rVV10 overbound by a mean 12% (28% in the four with a halogen), where RPBE erred by 5%.", "In 25 such steps whose site and path were searched again, from other seeds and harder, the barrier moved by a mean 0.09 eV (16%). It fell by 0.1 to 0.2 eV in four, and rose by 0.1 to 0.5 eV in six. ", "Energies are electronic ones, extrapolated to no smearing, with no zero-point, thermal or entropy terms and no spin–orbit coupling. They hold for this slab and coverage, and the slab's size wasn't varied for this case.", "The adatom stands for one that a step edge, an ion or earlier etching has supplied, and the cost of making it isn't included. Real metals often etch through a thicker reacted layer, or as dimers and trimers, which weren't calculated."], "doubts": ["The leaving molecule has an open shell, for which semilocal DFT without spin–orbit coupling is less sure. That bears only on the energies to the gas.", "Some of these results are doubtful; see the notes after them."], "reacting_bonds": {"mechanism_searched": "The adatom binds one more F, which may also stay bound to the terrace. The path ends at the adsorbed RuF, if that has a minimum, and the desorption is then given only as an energy.", "bonds_to_form": ["Ru65–F66"], "bonds_free_to_break_or_stay": ["Ru59–F66"]}, "outcome": "One saddle was found on the path. The step's largest rise is from the surface before the step to the products apart. The barrier's saddle is that of the approach across the terrace, with the new bond's atoms still 3.1 Å apart. At the path's end the new ligand is on 1 terrace atom.", "values": [{"quantity": "barrier", "definition": "The energy of the saddle less that of the surface before the step.", "eV": {"r²SCAN+rVV10": 0.21, "rev-vdW-DF2": 0.18, "RPBE": 0.12}, "agreement": "The slab's 2 methods with dispersion span 0.03 eV, or 14% of r²SCAN+rVV10's value.", "zero_point_term_to_add_eV": {"r²SCAN+rVV10": 0.0}}, {"quantity": "reverse barrier", "definition": "The energy of the saddle less that of the path's end.", "eV": {"r²SCAN+rVV10": 0.16, "rev-vdW-DF2": 0.04, "RPBE": -0.04}, "agreement": "The slab's 2 methods with dispersion span 0.12 eV, or 75% of r²SCAN+rVV10's value. RPBE, without dispersion, has the opposite sign to r²SCAN+rVV10.", "zero_point_term_to_add_eV": {"r²SCAN+rVV10": -0.01}}, {"quantity": "largest rise", "definition": "Each method's own largest rise from one state to a later one, between the reactants and the products, among the states that it calculated. In r²SCAN+rVV10 it's from the surface before the step to the products apart.", "eV": {"r²SCAN+rVV10": 5.94, "rev-vdW-DF2": 6.27, "RPBE": 5.11}, "agreement": "The slab's 2 methods with dispersion span 0.33 eV, or 6% of r²SCAN+rVV10's value.", "zero_point_term_to_add_eV": {"r²SCAN+rVV10": -0.04}}, {"quantity": "reaction energy", "definition": "The energy of the products apart less that of the surface before the step. It's negative where the step releases energy. The surface after was relaxed from this path's end, and may not be in its lowest form.", "eV": {"r²SCAN+rVV10": 5.94, "rev-vdW-DF2": 6.27, "RPBE": 5.11}, "agreement": "The slab's 2 methods with dispersion agree on the sign, and span 0.33 eV, or 6% of r²SCAN+rVV10's value. RPBE, without dispersion, has the same sign as r²SCAN+rVV10.", "zero_point_term_to_add_eV": {"r²SCAN+rVV10": -0.04}}, {"quantity": "reaction energy before anything leaves", "definition": "The energy of the path's end less that of the surface before the step. The path's end may not be the adsorbed product's lowest form.", "eV": {"r²SCAN+rVV10": 0.05, "rev-vdW-DF2": 0.14, "RPBE": 0.16}, "zero_point_term_to_add_eV": {"r²SCAN+rVV10": 0.0}}, {"quantity": "desorption energy of what leaves", "definition": "The energy of the products apart less that of the path's end. It includes the surface's relaxation afterwards, and no barrier to it was searched for. The path's end may not be the adsorbed product's lowest form.", "eV": {"r²SCAN+rVV10": 5.89, "rev-vdW-DF2": 6.13, "RPBE": 4.95}, "agreement": "The slab's 2 methods with dispersion agree on the sign, and span 0.24 eV, or 4% of r²SCAN+rVV10's value. RPBE, without dispersion, has the same sign as r²SCAN+rVV10.", "zero_point_term_to_add_eV": {"r²SCAN+rVV10": -0.04}}, {"quantity": "reaction energy to the lowest adsorbed product found", "definition": "The energy of the lowest adsorbed product of a separate search, to which no path was calculated, less that of the surface before the step. In it the adatom is on 4 terrace atoms, and has F at 1.86 Å (clear of the terrace).", "eV": {"r²SCAN+rVV10": -0.3, "rev-vdW-DF2": -0.38, "RPBE": -0.49}, "agreement": "The slab's 2 methods with dispersion agree on the sign, and span 0.08 eV, or 27% of r²SCAN+rVV10's value. RPBE, without dispersion, has the same sign as r²SCAN+rVV10."}, {"quantity": "desorption energy from the lowest adsorbed product found", "definition": "The energy of the products apart less that of this adsorbed product. No barrier to it was searched for.", "eV": {"r²SCAN+rVV10": 6.24, "rev-vdW-DF2": 6.65, "RPBE": 5.6}, "agreement": "The slab's 2 methods with dispersion agree on the sign, and span 0.41 eV, or 7% of r²SCAN+rVV10's value. RPBE, without dispersion, has the same sign as r²SCAN+rVV10."}], "rate_constants": {"about": "log₁₀ of rates in s⁻¹ over one saddle at one site, by harmonic transition-state theory. Each takes its method's energies, and r²SCAN+rVV10's quantum vibrations of the atoms that the zero-point terms cover, with those under 50 cm⁻¹ raised to that. The spread is that of the methods with dispersion. It isn't the whole error, since tunnelling, other paths, anharmonic motion and the other atoms' entropy are left out. None is given where a barrier is too low for the theory, or from a molecule that the method binds by under 3kT. They haven't been checked against measurements, and aren't rates of growth or etching.", "tables": [{"of": "From the surface before the step over the saddle. The products lie above this saddle, so the whole step can be far slower.", "rates": [{"celsius": 25, "log10_per_second": {"r²SCAN+rVV10": 9.1, "rev-vdW-DF2": 9.5, "RPBE": 10.5}, "spread_in_decades": 0.4}, {"celsius": 250, "log10_per_second": {"r²SCAN+rVV10": 10.6, "rev-vdW-DF2": 10.8, "RPBE": 11.4}, "spread_in_decades": 0.2}, {"celsius": 600, "log10_per_second": {"r²SCAN+rVV10": 11.4, "rev-vdW-DF2": 11.6, "RPBE": 11.9}, "spread_in_decades": 0.2}]}, {"of": "Backwards from the path's end over the saddle.", "rates": [{"celsius": 25, "log10_per_second": {"r²SCAN+rVV10": 10.1, "rev-vdW-DF2": null, "RPBE": null}}, {"celsius": 250, "log10_per_second": {"r²SCAN+rVV10": 11.3, "rev-vdW-DF2": null, "RPBE": null}}, {"celsius": 600, "log10_per_second": {"r²SCAN+rVV10": 11.9, "rev-vdW-DF2": null, "RPBE": null}}]}]}, "notes": ["In rev-vdW-DF2 the atoms' moments differ much from r²SCAN+rVV10's in the surface before the step, the saddle, the path's end and the surface after the step.", "RPBE's values are less sure, since the program warned of the path's end (unconfirmed state).", "In RPBE the atoms' moments differ much from r²SCAN+rVV10's in the surface before the step, the saddle, the path's end and the surface after the step."], "states": {"about": "All of these are r²SCAN+rVV10's, unless a key names another method. An atom's number is its place in the cell, and a bonded neighbour is any atom within about 1.3 times the sum of the covalent radii, which at a saddle can be a mere contact. Energies count from the surface before the step, with any arriving gas far away. An imaginary wavenumber is from DFT's curvature along a direction that the optimiser's model gave, so its size is a lower limit. Atoms' moments are Hirshfeld's. Where a molecule has no bound empty level, its LUMO is a state of its box. A d band's centre is taken from 10 eV below the Fermi level to 5 eV above. The dipole is the whole cell's, and is positive where its positive end is on top.", "in_order": [{"state": "the surface before the step", "is": "a minimum", "energy_eV": 0.0, "lengths_Å": {"Ru65–F66": 4.61, "Ru59–F66": 2.11}, "bonded_neighbours_Å": {"Ru59": "F66 2.11, 8 Ru at 2.62 to 2.75", "Ru65": "Ru62 2.52, Ru49 2.52, Ru55 2.52, Ru63 2.54", "F66": "Ru61 2.11, Ru59 2.11"}, "bader_charges_e": {"Ru59": 0.21, "Ru65": 0.03, "F66": -0.66}, "moments_muB": {"cell": 0.12, "Ru59": 0.64, "Ru65": 1.48, "F66": 0.0}, "work_function_eV": 4.79, "d_band_centres_from_the_fermi_level_eV": {"Ru59": -1.74, "Ru65": -1.47}, "cell's_moment_by_method_muB": {"r²SCAN+rVV10": 0.1, "rev-vdW-DF2": 0.0, "RPBE": 0.0}, "dipole_e_Å": 0.04}, {"state": "the path's start", "is": "a minimum", "energy_eV": 0.0, "lengths_Å": {"Ru65–F66": 4.6, "Ru59–F66": 2.11}}, {"state": "the saddle", "is": "a saddle", "energy_eV": 0.21, "lengths_Å": {"Ru65–F66": 3.07, "Ru59–F66": 3.54}, "angles_deg": {"Ru59–F66–Ru65": 128}, "imaginary_wavenumber_per_cm": 59, "bonded_neighbours_Å": {"Ru59": "8 Ru at 2.58 to 2.73", "Ru65": "Ru55 2.51, Ru62 2.51, Ru49 2.55, Ru63 2.57", "F66": "Ru61 1.93"}, "bader_charges_e": {"Ru59": -0.01, "Ru65": 0.11, "F66": -0.65}, "moments_muB": {"cell": 0.81, "Ru59": 0.57, "Ru65": 1.56, "F66": -0.02}, "work_function_eV": 4.86, "dipole_e_Å": 0.01}, {"state": "the path's end", "is": "a minimum", "energy_eV": 0.05, "lengths_Å": {"Ru65–F66": 2.16, "Ru59–F66": 4.08}, "bonded_neighbours_Å": {"Ru59": "8 Ru at 2.59 to 2.73", "Ru65": "F66 2.16, Ru55 2.45, Ru63 2.55, Ru62 2.57, Ru49 2.64", "F66": "Ru61 2.16, Ru65 2.16"}, "bader_charges_e": {"Ru59": -0.03, "Ru65": 0.29, "F66": -0.69}, "moments_muB": {"cell": 0.44, "Ru59": 0.62, "Ru65": 1.54, "F66": 0.03}, "work_function_eV": 4.81, "dipole_e_Å": 0.04}, {"state": "the surface after the step", "is": "a minimum", "bonded_neighbours_Å": {"Ru59": "8 Ru at 2.60 to 2.70"}, "bader_charges_e": {"Ru59": -0.05}, "moments_muB": {"cell": 0.0, "Ru59": 0.77}, "work_function_eV": 4.86, "cell's_moment_by_method_muB": {"r²SCAN+rVV10": 0.0, "rev-vdW-DF2": 0.0, "RPBE": 0.0}, "dipole_e_Å": 0.01}, {"state": "the leaving gas", "is": "a molecule of RuF", "lengths_Å": {"Ru65–F66": 1.89}, "bonded_neighbours_Å": {"Ru65": "F66 1.89", "F66": "Ru65 1.89"}, "bader_charges_e": {"Ru65": 0.64, "F66": -0.64}, "moments_muB": {"molecule": 3.0, "Ru65": 2.9}, "homo_lumo_gap_eV": {"r²SCAN+rVV10": 1.23}}]}, "structures": {"about": "Positions in Å of the reacting groups and the atoms that hold them, with the vacuum along +z. The minima and saddles are r²SCAN+rVV10's. The slab is periodic in its plane, so two bonded atoms may be printed a cell apart.", "the path's start": "Ru49 4.07 5.31 13.01; Ru55 1.33 5.33 13.01; Ru59 -2.67 7.44 13.74; Ru61 -0.03 7.45 13.77; Ru62 2.69 3.21 13.71; Ru63 2.71 7.42 13.73; Ru65 2.70 5.30 15.13; F66 -1.37 7.43 15.41", "the saddle": "Ru49 4.07 5.30 13.02; Ru55 1.33 5.33 12.99; Ru59 -2.72 7.44 13.70; Ru61 0.00 7.47 13.81; Ru62 2.69 3.22 13.72; Ru63 2.73 7.42 13.71; Ru65 2.64 5.29 15.13; F66 0.19 7.05 15.68", "the path's end": "Ru49 4.05 5.30 13.05; Ru55 1.33 5.31 12.94; Ru59 -2.71 7.44 13.70; Ru61 0.02 7.42 13.79; Ru62 2.69 3.22 13.73; Ru63 2.72 7.44 13.69; Ru65 2.43 5.36 15.13; F66 0.80 6.66 15.65"}, "notes_on_the_results": {"doubts": ["In r²SCAN+rVV10 this slab is slightly lower with weak magnetic moments, which are probably an artefact of the functional.", "The program warned of the electronic state or energy of the saddle (unconfirmed state)."]}, "run_times": ["search for an adatom's site with the learned potential PET-MAD and D3(BJ), 2 runs (66 atoms): 544 to 548 s each on 16 vCPUs (AMD EPYC, Intel Xeon).", "r²SCAN+rVV10 relaxation, with the learned potential PET-MAD choosing the steps, 7 runs (64 to 66 atoms): 535 to 3,209 s each on 16 vCPUs (AMD EPYC, AMD EPYC 9755, Intel Xeon, Intel Xeon Platinum 8488C).", "r²SCAN+rVV10 single point, with a search for lower electronic states, 10 runs (64 to 66 atoms): 1,145 to 5,443 s each on 16 vCPUs (AMD EPYC, Intel Xeon, Intel Xeon 6975P-C).", "r²SCAN+rVV10 relaxations of a molecule in the DFT code, from several shapes and spins (2 atoms): 931 s on 8 vCPUs (AMD EPYC).", "search for the step's paths with the learned potential PET-MAD and D3(BJ) (66 atoms): 476 s on 16 vCPUs (Intel Xeon).", "starts for a second search with the learned potential PET-MAD and D3(BJ) (66 atoms): 434 s on 8 vCPUs (AMD EPYC).", "searches for saddles and their ends with a learned potential, and not DFT, 4 runs (66 atoms): 3 to 16 s each on one shared H100.", "single points on a second search's paths with the learned potential PET-MAD and D3(BJ) (66 atoms): 38 s on 4 vCPUs (Intel Xeon).", "r²SCAN+rVV10 search for saddles and their ends in the DFT code, with the learned potential PET-MAD choosing the steps (66 atoms): 7,199 s on 16 vCPUs (Intel Xeon).", "r²SCAN+rVV10 relaxation of a molecule in the DFT code, with the learned potential PET-MAD choosing the steps, 2 runs (2 atoms): 155 to 254 s each on 8 vCPUs (AMD EPYC, Intel Xeon 6975P-C).", "r²SCAN+rVV10 single point of a molecule in the DFT code, with a search for lower electronic states, 2 runs (2 atoms): 132 to 146 s each on 8 vCPUs (AMD EPYC, AMD EPYC 9755).", "rev-vdW-DF2 single point of a molecule in the DFT code, with a search for lower electronic states (2 atoms): 62 s on 8 vCPUs (AMD EPYC).", "RPBE single point of a molecule in the DFT code, with a search for lower electronic states (2 atoms): 54 s on 8 vCPUs (AMD EPYC).", "rev-vdW-DF2 single point, with a search for lower electronic states, 2 runs (66 atoms): 525 to 704 s each on 16 vCPUs (Intel Xeon, Intel Xeon 6975P-C).", "RPBE single point, with a search for lower electronic states, 2 runs (66 atoms): 564 to 647 s each on 16 vCPUs (AMD EPYC 9755, Intel Xeon 6975P-C).", "rev-vdW-DF2 single points on 3 structures in the DFT code, with a search for lower electronic states (66 atoms): 2,074 s on 16 vCPUs (Intel Xeon 6975P-C).", "RPBE single points on 3 structures in the DFT code, with a search for lower electronic states (66 atoms): 2,104 s on 16 vCPUs (Intel Xeon 6975P-C).", "r²SCAN+rVV10 force constants by finite differences in the DFT code, 4 runs (64 to 66 atoms): 3,675 to 7,625 s each on 16 vCPUs (Intel Xeon 6975P-C, Intel Xeon Platinum 8488C).", "r²SCAN+rVV10 force constants by finite differences in the DFT code (2 atoms): 278 s on 8 vCPUs (AMD EPYC).", "relaxations with a learned potential, and not DFT (66 atoms): 1 s on one shared H100."]}